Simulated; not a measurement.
{"formula": "Ba2NiGa", "space_group": "R3m", "property": "a calculation that gave no result", "of": {"calculation": "magnetocrystalline anisotropy", "settings": {"functional": "r2SCAN", "self-consistent": false}}, "method": {"name": "magnetocrystalline anisotropy, for the crystal as relaxed in r²SCAN+rVV10", "program": "dft"}, "caution": "The crystal's structure or ground state is in some doubt; see the notes after the results.", "structure": {"cell": {"a": 4.327, "c": 25.979}, "sites": [["Ba", "3a", 0, 0, 0], ["Ba", "3a", 0, 0, 0.1677], ["Ni", "3a", 0, 0, 0.4173], ["Ga", "3a", 0, 0, 0.7505]], "relaxed_in": "r²SCAN+rVV10", "starting_structure": "a calculated one from the Alexandria database"}, "ground_state": {"method": "r²SCAN+rVV10", "program": "dft", "energy_above_hull_meV_per_atom": 44, "magnetic_order": "antiferromagnetic"}, "notes_on_the_results": {"notes": ["The anisotropy is not settled, since the spins' response to spin–orbit coupling could not be solved.", "The remaining notes are on the crystal's structure and ground state.", "Only some starts reach its moments, and DFT often gives such a metal moments that the real one lacks, so this one's may not be real.", "In its magnetic order, a distortion strains the crystal by up to 2.9% and shifts atoms by up to 0.08 Å, which is averaged out in the structure that is given."]}, "run_times": {"this_calculation": ["r²SCAN single point with force-theorem magnetic anisotropy, stopped by an error (8 atoms, 144 k-points, spin-polarised): 3.4 min on 16 vCPUs (AMD EPYC)."]}}